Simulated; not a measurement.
{"formula": "Rb2AgCoO4", "space_group": "Amm2", "property": "electric field gradients and quadrupole couplings", "method": {"name": "r²SCAN+U (U = 2.3 eV on Co)", "program": "dft", "known_error": "In our tests on 74 crystals, none a known magnet or with a U, 83 quadrupole couplings lay typically 10% from the measured ones, but small ones can be far off, and in four salts with nearly degenerate d orbitals Fe's Mössbauer splittings were mostly 1.6 to 3 times too large."}, "notes": ["The gradients are for atoms at rest. Vzz is the tensor's principal value of largest size. A coupling is the size of eQVzz/h, for the isotope's tabulated quadrupole moment Q (Stone, IAEA, INDC(NDS)-0833, 2021). A site's number counts its element's sites in the structure's order.", "The gradients are those of the magnetic state, whose order, uneven filling of the orbitals or slight distortion can give a site a gradient or an asymmetry that the structure's symmetry forbids. Where it makes a site's atoms differ, the largest is given. An NQR line leaves out the hyperfine field of that order, which would split it.", "The remaining notes are on the crystal's structure and ground state.", "In our tests on oxides, the gap in r²SCAN with a U missed measured ones by 0.5 eV on average, and was about as often too wide as too narrow.", "r²SCAN+U can choose the wrong magnetic order, or give one to a crystal that really has none."], "caution": "Some of these results are doubtful; see the notes after them.", "structure": {"cell": {"a": 5.72, "b": 4.672, "c": 12.24}, "sites": [["Rb", "2a", 0, 0, 0], ["Rb", "2b", 0.5, 0, 0.3986], ["Ag", "2a", 0, 0, 0.7026], ["Co", "2b", 0.5, 0, 0.698], ["O", "4c", 0.2635, 0, 0.5965], ["O", "4c", 0.2726, 0, 0.804]], "relaxed_in": "r²SCAN+U (U = 2.3 eV on Co)", "starting_structure": "a calculated one from the Open Quantum Materials Database"}, "values": {"sites": {"Rb1": {"Vzz_1e21_V_per_m2": -1.36, "asymmetry": 0.37, "isotope": "87Rb", "quadrupole_coupling_size_MHz": 4.39, "highest_NQR_line_MHz": 2.25}, "Rb2": {"Vzz_1e21_V_per_m2": 4.13, "asymmetry": 0.09, "isotope": "87Rb", "quadrupole_coupling_size_MHz": 13.3, "highest_NQR_line_MHz": 6.67}, "Ag": {"Vzz_1e21_V_per_m2": -6.49, "asymmetry": 0.31}, "Co": {"Vzz_1e21_V_per_m2": 14.7, "asymmetry": 0.07, "Vzz_axis": "along b", "isotope": "59Co", "quadrupole_coupling_size_MHz": 149, "highest_NQR_line_MHz": 31.9}, "O1": {"Vzz_1e21_V_per_m2": 7.58, "asymmetry": 0.94, "isotope": "17O", "quadrupole_coupling_size_MHz": 4.69, "highest_NQR_line_MHz": 1.25}, "O2": {"Vzz_1e21_V_per_m2": -7.4, "asymmetry": 0.94, "isotope": "17O", "quadrupole_coupling_size_MHz": 4.58, "highest_NQR_line_MHz": 1.22}}}, "ground_state": {"method": "r²SCAN+U", "program": "dft", "energy_above_hull_meV_per_atom": 21, "magnetic_order": "antiferromagnetic"}, "notes_on_the_results": {"notes": ["By Löwdin's projections, Co's d orbitals hold 7.13 electrons, and dxy + dx²−y² − (dxz + dyz)/2 − dz² is −0.17, with z along the axis of Vzz. These counts move charge from anions to cations, so they compare only between sites with like neighbours, and to about 0.03 electron. A positive imbalance makes Vzz more positive, but uneven p orbitals, which aren't counted, often outweigh it.", "Where the asymmetry is near 1, Vzz's sign and axis say little.", "The remaining notes are on the crystal's structure and ground state.", "The electrons with a U may settle in several states, and this is the lowest that a search found in this cell."]}, "run_times": {"this_property": ["r²SCAN+U single point with electric field gradients (16 atoms, 150 k-points, spin-polarised): 43 s on 16 vCPUs (Intel Xeon).", "r²SCAN+U single point (16 atoms, 150 k-points, spin-polarised): 30 s on 16 vCPUs (AMD EPYC).", "Together these used 19 vCPU-minutes."]}}